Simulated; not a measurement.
{"formula": "BiTiTaO6", "space_group": "P-31c", "property": "infrared spectrum", "method": {"name": "r²SCAN, from the harmonic vibrations at Γ and the Born charges", "program": "dft", "known_error": "In our tests of r²SCAN on 200 measured infrared and Raman lines of 41 crystals, half of the frequencies were within 1.6% and nine in ten within 7%, soft ones worst, but no intensity was compared with a measurement."}, "notes": ["By symmetry, the optical modes are 3A1g + 8Eg, seen in Raman spectra alone; 5A2u + 9Eu, seen in infrared spectra alone; and 4A1u + 5A2g, seen in neither.", "Only a few kinds of bond are examined in naming a mode's motion, so it may also stretch others.", "The lines are at their harmonic, transverse frequencies, and a negative one is imaginary. Stability away from Γ wasn't calculated. Intensities are areas, averaged over directions and for a mole of the formula as it's written. A relative one has the largest as 100, and is null where symmetry forbids the line. Brackets give the direction of the field that is absorbed. Only the main shares of the kinetic energy are given.", "The values leave out spin–orbit coupling.", "The remaining notes are on the crystal's structure and ground state.", "With spin–orbit coupling a gap in r²SCAN is usually too narrow, so it needn't be nearer the real one than the gap without."], "caution": "Some of these results are doubtful; see the notes after them.", "structure": {"cell": {"a": 5.217, "c": 9.897}, "sites": [["Bi", "2b", 0, 0, 0], ["Ti", "2c", "1/3", "2/3", 0.25], ["Ta", "2d", "2/3", "1/3", 0.25], ["O", "12i", 0.0032, 0.3707, 0.1413]], "relaxed_in": "r²SCAN", "starting_structure": "a calculated one from the Alexandria database"}, "values": {"infrared_active_lines": 14, "strongest_line_cm-1": 229, "its_intensity_km_per_mol": 5376, "total_intensity_km_per_mol": 15632, "highest_polar_longitudinal_frequency_cm-1": 709, "lines": [{"frequency_cm-1": -17, "symmetry": "A2g", "relative_intensity": null, "raman_active": false, "kinetic_energy": "Ta 69%, Ti 30%"}, {"frequency_cm-1": 10, "symmetry": "A2u (∥ c)", "relative_intensity": 1, "raman_active": false, "kinetic_energy": "Ta 50%, Ti 36%"}, {"frequency_cm-1": 60, "symmetry": "Eu (⊥ c)", "relative_intensity": 2, "raman_active": false, "kinetic_energy": "Bi 95%"}, {"frequency_cm-1": 77, "symmetry": "Eu (⊥ c)", "relative_intensity": 33, "raman_active": false, "kinetic_energy": "Bi 59%, O 27%"}, {"frequency_cm-1": 85, "symmetry": "A2u (∥ c)", "relative_intensity": 19, "raman_active": false, "kinetic_energy": "Bi 46%, O 34%, Ti 19%"}, {"frequency_cm-1": 93, "symmetry": "Eg", "relative_intensity": null, "raman_active": true, "kinetic_energy": "Ta 63%, O 23%"}, {"frequency_cm-1": 132, "symmetry": "A2g", "relative_intensity": null, "raman_active": false, "kinetic_energy": "Ti 40%, O 40%, Ta 20%"}, {"frequency_cm-1": 145, "symmetry": "A1u", "relative_intensity": null, "raman_active": false, "kinetic_energy": "Bi 99%"}, {"frequency_cm-1": 181, "symmetry": "A2u (∥ c)", "relative_intensity": 9, "raman_active": false, "kinetic_energy": "O 97%"}, {"frequency_cm-1": 185, "symmetry": "Eu (⊥ c)", "relative_intensity": 6, "raman_active": false, "kinetic_energy": "O 93%"}, {"frequency_cm-1": 224, "symmetry": "Eg", "relative_intensity": null, "raman_active": true, "kinetic_energy": "O 91%"}, {"frequency_cm-1": 229, "symmetry": "Eu (⊥ c)", "relative_intensity": 100, "raman_active": false, "kinetic_energy": "O 61%, Ta 32%"}, {"frequency_cm-1": 257, "symmetry": "Eg", "relative_intensity": null, "raman_active": true, "kinetic_energy": "O 83%, Ta 16%"}, {"frequency_cm-1": 277, "symmetry": "A1u", "relative_intensity": null, "raman_active": false, "kinetic_energy": "O 100%"}, {"frequency_cm-1": 314, "symmetry": "A2g", "relative_intensity": null, "raman_active": false, "kinetic_energy": "O 83%"}, {"frequency_cm-1": 335, "symmetry": "Eu (⊥ c)", "relative_intensity": 18, "raman_active": false, "kinetic_energy": "O 95%"}, {"frequency_cm-1": 342, "symmetry": "A1g", "relative_intensity": null, "raman_active": true, "kinetic_energy": "O 100%"}, {"frequency_cm-1": 343, "symmetry": "Eu (⊥ c)", "relative_intensity": 32, "raman_active": false, "kinetic_energy": "Ti 80%", "motion": "stretches Ti–O"}, {"frequency_cm-1": 350, "symmetry": "Eg", "relative_intensity": null, "raman_active": true, "kinetic_energy": "Ti 78%"}, {"frequency_cm-1": 416, "symmetry": "A2u (∥ c)", "relative_intensity": 30, "raman_active": false, "kinetic_energy": "O 62%, Ti 27%", "motion": "stretches Ti–O"}, {"frequency_cm-1": 419, "symmetry": "Eg", "relative_intensity": null, "raman_active": true, "kinetic_energy": "O 98%"}, {"frequency_cm-1": 423, "symmetry": "Eu (⊥ c)", "relative_intensity": 16, "raman_active": false, "kinetic_energy": "O 99%"}, {"frequency_cm-1": 451, "symmetry": "A2g", "relative_intensity": null, "raman_active": false, "kinetic_energy": "O 99%", "motion": "stretches Ti–O and Ta–O"}, {"frequency_cm-1": 458, "symmetry": "Eg", "relative_intensity": null, "raman_active": true, "kinetic_energy": "O 100%", "motion": "stretches Ti–O"}, {"frequency_cm-1": 487, "symmetry": "A2u (∥ c)", "relative_intensity": 18, "raman_active": false, "kinetic_energy": "O 86%", "motion": "stretches Ta–O"}, {"frequency_cm-1": 502, "symmetry": "Eu (⊥ c)", "relative_intensity": 7, "raman_active": false, "kinetic_energy": "O 99%", "motion": "stretches Ta–O"}, {"frequency_cm-1": 546, "symmetry": "Eg", "relative_intensity": null, "raman_active": true, "kinetic_energy": "O 99%", "motion": "stretches Ta–O"}, {"frequency_cm-1": 548, "symmetry": "Eu (⊥ c)", "relative_intensity": 1, "raman_active": false, "kinetic_energy": "O 99%", "motion": "stretches Ta–O"}, {"frequency_cm-1": 615, "symmetry": "Eg", "relative_intensity": null, "raman_active": true, "kinetic_energy": "O 97%", "motion": "stretches Ta–O"}, {"frequency_cm-1": 653, "symmetry": "A1u", "relative_intensity": null, "raman_active": false, "kinetic_energy": "O 99%", "motion": "stretches Ti–O"}, {"frequency_cm-1": 658, "symmetry": "A1g", "relative_intensity": null, "raman_active": true, "kinetic_energy": "O 100%", "motion": "stretches Ti–O"}, {"frequency_cm-1": 696, "symmetry": "A2g", "relative_intensity": null, "raman_active": false, "kinetic_energy": "O 78%, Ti 16%", "motion": "stretches Ta–O and Ti–O"}, {"frequency_cm-1": 742, "symmetry": "A1u", "relative_intensity": null, "raman_active": false, "kinetic_energy": "O 100%", "motion": "stretches Ta–O"}, {"frequency_cm-1": 745, "symmetry": "A1g", "relative_intensity": null, "raman_active": true, "kinetic_energy": "O 100%", "motion": "stretches Ta–O"}]}, "ground_state": {"method": "r²SCAN", "program": "dft", "energy_above_hull_meV_per_atom": 21, "magnetic_order": "none"}, "notes_on_the_results": {"notes": ["The Born charges, as means over directions and each element's atoms, are 5.50 for Bi, 5.77 for Ti, 6.84 for Ta and −3.02 for O. A line's dipole needn't follow from the mean Born charges, since their principal values run from 4.23 to 6.53 for Ti, from 5.04 to 7.74 for Ta and from −4.39 to −1.01 for O.", "The polar mode at 10 cm⁻¹ is so soft that a small error in the forces would move it far.", "The lowest vibration at Γ, at 17i cm⁻¹, is too near zero to tell whether the crystal would distort.", "The remaining notes are on the crystal's structure and ground state.", "Without spin–orbit coupling, a wide gap in r²SCAN of an oxide of Bi is typically within about 10% of the measured edge of absorption."]}, "run_times": {"this_property": ["r²SCAN DFPT Γ-point phonons, permittivity and Born charges with their ground state (18 atoms, 75 k-points, further k-points of its own for the field's response): 34 s on 16 vCPUs (AMD EPYC).", "r²SCAN DFPT Γ-point phonons with their ground state (18 atoms, 320 k-points): 77 s on 16 vCPUs (AMD EPYC).", "Together these used 30 vCPU-minutes."]}}